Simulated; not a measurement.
{"formula": "Li2ZnSn2", "space_group": "I4_1/amd", "property": "Mössbauer parameters", "of": {"nucleus": "119Sn"}, "method": {"name": "r²SCAN", "program": "dft", "known_error": "In our tests its isomer shifts missed 27 measured ones by 0.12 mm/s on average, and its splittings were typically a quarter off, and too large for tin(II)."}, "notes": ["The parameters are for atoms at rest. Velocities are for the γ ray of 23.87 keV. The splitting has the sign of eQVzz, for the excited level's tabulated quadrupole moment Q of −132 mb (Stone, IAEA, INDC(NDS)-0833, 2021).", "The isomer shift is against CaSnO₃ or SnO₂, from the density at the nucleus by a straight line that is fitted to the measured shifts of 27 sites. How well it ranks similar crystals hasn't been tested.", "Spin–orbit coupling is left out, which can move the gradients at and beside Sn. In our tests it moved some heavy elements' by next to nothing, and Bi's in Bi₂Se₃ by over half.", "Where the asymmetry is near 1, the signs and Vzz's axis say little."], "values": {"sites": {"Sn": {"isomer_shift_mm_per_s": 1.95, "quadrupole_splitting_mm_per_s": -1.29, "Vzz_1e21_V_per_m2": 13.7, "asymmetry": 0.92, "Vzz_axis": "at right angles to c"}}}, "structure": {"origin_choice": 2, "cell": {"a": 4.558, "c": 19.542}, "sites": [["Li", "8e", 0, 0.25, 0.0494], ["Zn", "4a", 0, 0.75, 0.125], ["Sn", "8e", 0, 0.25, 0.2007]], "relaxed_in": "r²SCAN", "starting_structure": "a calculated one, made by putting other elements into a structure from the Materials Project or the Crystallography Open Database and relaxing it with the learned potential PET-OMat"}, "ground_state": {"method": "r²SCAN", "program": "dft", "energy_above_hull_meV_per_atom": 0, "magnetic_order": "none"}, "notes_on_the_results": {"notes": ["By Löwdin's projections, Sn's valence shell holds 1.55 s and 3.43 p electrons, of which the p orbital along the axis of Vzz holds 0.92 electrons, and the two across it 1.26 each on average. These counts move charge from anions to cations, so they compare only between sites with like neighbours, and to about 0.03 electron. In our tests such counts followed large changes of a gradient, but not always those of about 10%. In a few test crystals an s electron was worth about +3.6 mm/s of shift, and a p electron −0.4."]}, "run_times": {"this_property": ["r²SCAN single point with electric field gradients, 2 runs (10 atoms): 11 s (1,125 k-points) and 15 s (1,944 k-points) on 16 vCPUs (Intel Xeon).", "r²SCAN single point (10 atoms, 512 k-points): 28 s on 4 vCPUs (AMD EPYC).", "Together these used 8.8 vCPU-minutes."]}}